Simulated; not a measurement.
{"material": "W₂B on Ge(111)", "family": "metallic compounds on silicon and germanium", "design": {"semiconductor": "Ge", "face": "(111)", "contact": "W2B"}, "name": "W₂B on Ge(111)", "semiconductor": "Ge", "semiconductor_face": "(111)", "contact": "W2B", "contact_structure": "relaxed from COD 1511333", "contact_space_group": "I4/mcm", "spin": "none, so any magnetic order is left out", "terminating_element": null, "segregated_element": null, "method": "Periodic cells of alternating semiconductor and contact, each with two interfaces and its own orientation of the contact, which takes the strain. The learned potential PET-MAD chose each cell's endings and arrangement. Our DFT code then relaxed all but the semiconductor's middle in r²SCAN (PAW, 480 eV). A barrier joins r²SCAN's Fermi level to the bulk's HSE06 band edges through the electrostatic potential in that middle, with spin–orbit coupling in the valence edge. It and the interface energy are means of the cell's two interfaces. The interface energy is against the bulk semiconductor and the strained contact, whose strain energy is the learned potential's, at the chemical potentials given, which are in the middle of any range that is left free, and against the pure element for any added atoms. That with no reservoir has each cell at the potentials that favour it least, of those that the two crystals allow. A relaxation has settled once its forces are under 0.12 eV/Å and the next step promises under 0.03 eV, or once they are under 0.35 eV/Å and two steps have gained under 0.03 eV.", "check_against_measurements": {"summary": "This method failed its comparison with measurements on such contacts. Against published barriers of 12 compound contacts on Si and Ge, half of them sputtered nitrides and most with one reading, it was 0.30 eV off (root mean square). The difference between two contacts was 0.36 eV off, which is worse than the 0.26 eV of predicting none, and had the right sign in only 7 of 18 pairs that differ by 0.2 eV or more. Three of the nitrides, including the worst miss, had an amorphous layer at the interface, which the calculation lacks, but it fails without them too. SiGe and interface energies are unchecked. So these values are this method's, and aren't known to be a real contact's.", "properties": {}}, "known_limit": "In the comparison with measurements, six of the seven contacts on Ge whose electron barriers were calculated under 0.35 eV measure 0.49 to 0.60 eV. So a low calculated electron barrier on Ge, or a high one for holes, is probably not a real contact's.", "notes": ["with one cell, the barrier is that of the arrangement found, and another search could give a different one", "every interface is clean and at 0 K; the search lets the outer 3 to 4 Å of each crystal mix, which for a reactive metal can take up most or all of the contact, as that may be only 11 Å thick", "the search is short and can miss the lowest arrangement, and the barriers have no image lowering or band bending", "the k-mesh is shifted to leave out the zone's centre, so states at a band's very edge aren't sampled; a negative barrier means that the Fermi level lies in the band, and its size is rough", "VASP supplied the band edges' small steps from the k-mesh to the true extrema, and the spin–orbit shift"], "caution": "Some of these results are doubtful; see the notes after them.", "electron_barrier_eV": 0.59, "hole_barrier_eV": 0.06, "hse06_band_gap_eV": 0.65, "interface_energy_J_per_m2": 2.06, "interface_energy_with_no_reservoir_J_per_m2": 2.09, "values_are": "means over the cells", "cells_without_a_result": 0, "barrier_standard_error_eV": 0.16, "barrier_standard_error_is": "from the difference between a cell's two interfaces", "chemical_potentials_against_the_elements_eV": {"Ge": 0.0, "W": -0.2, "B": -0.4}, "cells": [{"contact_face": "(110)", "contact_strains_percent": [2.1, -2.7], "area_angstrom2": 55.8, "formula": "B24Ge62W47", "electron_barrier_eV": 0.59, "hole_barrier_eV": 0.06, "interface_energy_J_per_m2": 2.06, "rough_electron_barriers_at_the_semiconductors_upper_and_lower_faces_from_the_field_in_its_middle_eV": [0.43, 0.75], "k_mesh": [4, 4, 1], "largest_force_eV_per_angstrom": 0.069, "relaxation_settled": true, "thickest_mixed_layer_angstrom": 0.0, "contact_atoms": 71, "contact_atoms_over_3.6_angstrom_from_the_semiconductors": 48, "structure_from_the_learned_potential": {"lattice_angstrom": [[8.027, 0.0, 0.0], [-4.013, 6.951, 0.0], [0.394, 3.134, 40.83]], "species": ["W", "W", "W", "W", "W", "W", "W", "W", "W", "B", "B", "B", "B", "B", "B", "W", "W", "W", "Ge", "Ge", "Ge", "Ge", "Ge", "Ge", "Ge", "Ge", "Ge", "Ge", "Ge", "Ge", "Ge", "Ge", "Ge", "Ge", "Ge", "Ge", "Ge", "Ge", "Ge", "Ge", "Ge", "Ge", "Ge", "Ge", "Ge", "Ge", "Ge", "Ge", "Ge", "Ge", "Ge", "Ge", "Ge", "Ge", "Ge", "Ge", "Ge", "Ge", "Ge", "Ge", "Ge", "Ge", "Ge", "Ge", "Ge", "Ge", "Ge", "Ge", "Ge", "Ge", "Ge", "Ge", "Ge", "Ge", "Ge", "Ge", "Ge", "Ge", "Ge", "W", "Ge", "W", "W", "W", "W", "W", "W", "W", "B", "B", "B", "B", "B", "B", "W", "W", "W", "W", "W", "W", "W", "W", "W", "W", "W", "W", "B", "B", "B", "B", "B", "B", "W", "W", "W", "W", "W", "W", "W", "W", "W", "W", "W", "W", "B", "B", "B", "B", "B", "B", "W", "W", "W"], "cartesian_positions_angstrom": [[4.21, 0.056, -15.888], [4.212, 4.725, -15.879], [0.208, 2.382, -15.883], [1.563, 0.054, -15.765], [1.565, 4.659, -15.726], [5.564, 2.357, -15.702], [-1.144, 4.698, -14.529], [2.899, 2.429, -14.492], [6.827, 0.158, -14.433], [-3.358, 5.794, -13.917], [3.066, 4.853, -13.889], [3.077, 0.171, -13.893], [-0.921, 2.491, -13.878], [0.657, 3.409, -13.878], [4.686, 1.048, -13.871], [0.947, 1.176, -13.146], [0.858, 5.752, -13.13], [4.902, 3.577, -13.119], [-1.852, 5.906, -12.182], [3.115, 2.067, -11.81], [3.015, 4.914, -11.676], [0.666, 3.437, -11.518], [7.545, 0.427, -11.017], [6.178, 2.748, -10.978], [4.715, 0.293, -10.944], [1.949, 3.486, -8.868], [0.024, 0.064, -8.6], [5.965, 3.433, -8.601], [0.067, 6.916, -8.565], [3.944, 4.645, -7.854], [2.056, 1.21, -7.831], [-0.014, 4.58, -7.805], [6.04, 1.155, -7.7], [2.007, 1.158, -5.325], [0.0, 4.634, -5.325], [6.02, 1.158, -5.325], [4.013, 4.634, -5.325], [4.013, 2.317, -4.506], [2.007, 5.793, -4.506], [0.0, 2.317, -4.506], [-2.007, 5.793, -4.506], [4.013, 2.317, -2.048], [2.007, 5.793, -2.048], [0.0, 2.317, -2.048], [-2.007, 5.793, -2.048], [-2.007, 3.476, -1.229], [-4.013, 6.951, -1.229], [2.007, 3.476, -1.229], [0.0, 6.951, -1.229], [6.02, 3.476, 1.229], [4.013, 6.951, 1.229], [2.007, 3.476, 1.229], [0.0, 6.951, 1.229], [0.0, 4.634, 2.048], [2.007, 1.158, 2.048], [4.013, 4.634, 2.048], [6.02, 1.158, 2.048], [0.0, 4.634, 4.506], [2.007, 1.158, 4.506], [4.013, 4.634, 4.506], [6.02, 1.158, 4.506], [2.007, 5.793, 5.325], [4.013, 2.317, 5.325], [-2.007, 5.793, 5.325], [0.0, 2.317, 5.325], [-0.018, 2.329, 7.71], [4.105, 2.268, 7.772], [1.907, 5.771, 7.829], [-1.968, 5.866, 7.883], [2.043, 3.37, 8.514], [7.94, 0.024, 8.512], [-1.95, 3.511, 8.63], [4.037, 0.067, 8.902], [1.832, 2.831, 10.892], [7.565, 0.421, 10.892], [6.259, 2.949, 11.056], [4.569, 1.123, 11.318], [0.823, 4.802, 11.804], [-2.321, 6.63, 11.856], [-0.001, 2.01, 13.082], [3.905, 4.358, 13.077], [2.588, 6.602, 13.142], [2.664, 2.062, 13.164], [-1.491, 4.377, 13.181], [-0.066, 6.664, 13.357], [5.264, 2.14, 14.342], [1.252, 4.36, 14.467], [-2.781, 6.706, 14.483], [7.159, 0.833, 15.053], [1.377, 2.083, 15.106], [1.402, 6.755, 15.133], [3.126, 3.11, 15.157], [-0.865, 5.423, 15.168], [5.418, 4.458, 15.174], [-0.719, 3.145, 15.734], [3.282, 5.492, 15.773], [3.31, 0.842, 15.786], [5.955, 0.874, 17.096], [-2.056, 5.503, 17.152], [1.938, 3.17, 17.138], [0.586, 0.886, 17.053], [0.599, 5.511, 17.082], [4.602, 3.213, 17.014], [-0.756, 3.216, 18.429], [3.264, 0.902, 18.447], [3.26, 5.54, 18.435], [1.188, 6.626, 19.074], [5.181, 4.288, 19.072], [1.162, 1.972, 19.078], [-0.642, 5.563, 19.088], [3.385, 3.254, 19.068], [7.375, 0.928, 19.073], [1.283, 4.326, 19.721], [5.3, 2.013, 19.717], [-2.733, 6.646, 19.724], [-0.055, 6.653, 21.095], [3.955, 4.336, 21.09], [-0.06, 2.022, 21.094], [2.597, 6.682, 21.02], [-1.415, 4.366, 21.03], [2.598, 2.051, 21.012], [5.268, 2.081, 22.392], [-2.772, 6.715, 22.396], [1.239, 4.392, 22.393], [-0.888, 5.435, 23.052], [3.133, 3.118, 23.028], [7.145, 0.803, 23.043], [5.422, 4.445, 23.05], [1.404, 2.123, 23.034], [1.412, 6.757, 23.042], [-0.722, 3.164, 23.734], [3.3, 0.838, 23.673], [3.305, 5.469, 23.684]]}, "structure_relaxed_in_r2scan": {"lattice_angstrom": [[8.027, 0.0, 0.0], [-4.013, 6.951, 0.0], [0.297, 3.117, 40.776]], "species": ["W", "W", "W", "W", "W", "W", "W", "W", "W", "B", "B", "B", "B", "B", "B", "W", "W", "W", "Ge", "Ge", "Ge", "Ge", "Ge", "Ge", "Ge", "Ge", "Ge", "Ge", "Ge", "Ge", "Ge", "Ge", "Ge", "Ge", "Ge", "Ge", "Ge", "Ge", "Ge", "Ge", "Ge", "Ge", "Ge", "Ge", "Ge", "Ge", "Ge", "Ge", "Ge", "Ge", "Ge", "Ge", "Ge", "Ge", "Ge", "Ge", "Ge", "Ge", "Ge", "Ge", "Ge", "Ge", "Ge", "Ge", "Ge", "Ge", "Ge", "Ge", "Ge", "Ge", "Ge", "Ge", "Ge", "Ge", "Ge", "Ge", "Ge", "Ge", "Ge", "W", "Ge", "W", "W", "W", "W", "W", "W", "W", "B", "B", "B", "B", "B", "B", "W", "W", "W", "W", "W", "W", "W", "W", "W", "W", "W", "W", "B", "B", "B", "B", "B", "B", "W", "W", "W", "W", "W", "W", "W", "W", "W", "W", "W", "W", "B", "B", "B", "B", "B", "B", "W", "W", "W"], "cartesian_positions_angstrom": [[4.271, 0.092, -15.897], [4.29, 4.739, -15.879], [0.286, 2.411, -15.883], [1.635, 0.06, -15.736], [1.645, 4.67, -15.714], [5.652, 2.378, -15.678], [-1.06, 4.746, -14.488], [2.961, 2.447, -14.472], [6.896, 0.194, -14.413], [-3.267, 5.816, -13.933], [3.166, 4.873, -13.868], [3.15, 0.157, -13.883], [-0.855, 2.516, -13.864], [0.731, 3.43, -13.852], [4.768, 1.068, -13.874], [1.023, 1.209, -13.177], [0.984, 5.758, -13.136], [5.016, 3.578, -13.112], [-1.834, 5.898, -12.08], [3.242, 2.08, -11.793], [3.119, 4.978, -11.654], [0.855, 3.464, -11.461], [7.614, 0.512, -11.02], [6.377, 2.79, -10.996], [4.238, -0.085, -10.897], [1.977, 3.503, -8.827], [0.032, 0.051, -8.618], [6.004, 3.429, -8.623], [0.022, 6.898, -8.47], [3.988, 4.648, -7.861], [2.03, 1.226, -7.811], [-0.003, 4.554, -7.772], [6.047, 1.149, -7.726], [2.007, 1.158, -5.325], [0.0, 4.634, -5.325], [6.02, 1.158, -5.325], [4.013, 4.634, -5.325], [4.013, 2.317, -4.506], [2.007, 5.793, -4.506], [0.0, 2.317, -4.506], [-2.007, 5.793, -4.506], [4.013, 2.317, -2.048], [2.007, 5.793, -2.048], [0.0, 2.317, -2.048], [-2.007, 5.793, -2.048], [-2.007, 3.476, -1.229], [-4.013, 6.951, -1.229], [2.007, 3.476, -1.229], [0.0, 6.951, -1.229], [6.02, 3.476, 1.229], [4.013, 6.951, 1.229], [2.007, 3.476, 1.229], [0.0, 6.951, 1.229], [0.0, 4.634, 2.048], [2.007, 1.158, 2.048], [4.013, 4.634, 2.048], [6.02, 1.158, 2.048], [0.0, 4.634, 4.506], [2.007, 1.158, 4.506], [4.013, 4.634, 4.506], [6.02, 1.158, 4.506], [2.007, 5.793, 5.325], [4.013, 2.317, 5.325], [-2.007, 5.793, 5.325], [0.0, 2.317, 5.325], [-0.02, 2.316, 7.708], [4.117, 2.307, 7.767], [1.911, 5.774, 7.827], [-1.956, 5.89, 7.895], [2.03, 3.375, 8.505], [7.939, 0.023, 8.523], [-1.932, 3.529, 8.619], [4.059, 0.108, 8.874], [1.874, 2.894, 10.906], [7.494, 0.426, 10.892], [6.2, 2.958, 11.028], [4.653, 1.034, 11.261], [0.746, 4.759, 11.88], [-2.328, 6.659, 11.836], [-0.084, 1.991, 13.104], [3.842, 4.387, 13.018], [2.47, 6.606, 13.089], [2.64, 2.03, 13.147], [-1.558, 4.377, 13.138], [-0.135, 6.685, 13.387], [5.228, 2.111, 14.401], [1.176, 4.316, 14.489], [-2.857, 6.706, 14.471], [7.079, 0.789, 15.034], [1.36, 2.077, 15.107], [1.37, 6.757, 15.126], [3.049, 3.071, 15.147], [-0.963, 5.401, 15.153], [5.392, 4.457, 15.154], [-0.775, 3.14, 15.76], [3.237, 5.474, 15.748], [3.255, 0.787, 15.781], [5.906, 0.84, 17.127], [-2.101, 5.484, 17.17], [1.906, 3.14, 17.147], [0.526, 0.874, 17.006], [0.551, 5.482, 17.024], [4.567, 3.189, 16.964], [-0.812, 3.236, 18.434], [3.201, 0.921, 18.437], [3.198, 5.559, 18.414], [1.081, 6.571, 19.049], [5.088, 4.24, 19.036], [1.065, 1.927, 19.049], [-0.62, 5.576, 19.07], [3.404, 3.271, 19.046], [7.398, 0.951, 19.058], [1.276, 4.275, 19.696], [5.276, 1.964, 19.689], [-2.749, 6.594, 19.691], [-0.087, 6.635, 21.098], [3.923, 4.324, 21.094], [-0.091, 2.011, 21.099], [2.561, 6.678, 20.962], [-1.456, 4.359, 20.972], [2.564, 2.045, 20.952], [5.233, 2.086, 22.368], [-2.806, 6.722, 22.368], [1.2, 4.402, 22.368], [-0.926, 5.425, 23.018], [3.09, 3.107, 22.992], [7.108, 0.791, 23.008], [5.413, 4.45, 23.027], [1.391, 2.121, 23.007], [1.4, 6.755, 23.02], [-0.739, 3.138, 23.684], [3.283, 0.826, 23.633], [3.292, 5.446, 23.657]]}}], "notes_on_the_results": {"notes": ["at hole barriers under 0.02 eV the Fermi level is inside r²SCAN's own valence band, whose holes may hold the barrier up"]}, "run_times": ["structure search with the learned potential PET-MAD (133 atoms): 783 s on 16 vCPUs (AMD EPYC).", "r²SCAN relaxation in our DFT code (133 atoms): 301 s on 16 vCPUs (Intel Xeon).", "r²SCAN single point in our DFT code (133 atoms): 1,016 s on 16 vCPUs (Intel Xeon)."]}